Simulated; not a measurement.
{"formula": "H4B2O4", "space_group": "P2_1/c", "property": "relaxed structure and ground state", "method": {"name": "r²SCAN", "program": "dft", "in_general": "The crystal is relaxed with density functional theory in a plane-wave PAW code, using r²SCAN, a meta-GGA functional, with spin. DFT starts from a learned potential's guess (PET-MAD or PET-OMat) where that lies near the starting structure, and from the starting structure too where the guess goes far. A few collinear magnetic orders are tried wherever a moment survives, and the relaxation keeps the starting symmetry unless such an order lowers it. All this is at 0 K, for perfectly ordered crystals, without zero-point energy, spin–orbit coupling, a Hubbard U or long-range dispersion forces."}, "notes": ["Its formula, as written here, counts as 2 formula units."], "structure": {"cell": {"a": 7.407, "b": 7.648, "c": 7.05, "beta": 116.18}, "sites": [["H", "4e", 0.0643, 0.2025, 0.0612], ["H", "4e", 0.2037, 0.5639, 0.7013], ["H", "4e", 0.3348, 0.6186, 0.343], ["H", "4e", 0.3792, 0.1617, 0.8847], ["B", "4e", 0.0806, 0.5764, 0.0844], ["B", "4e", 0.4237, 0.0824, 0.4242], ["O", "4e", 0.055, 0.7464, 0.5601], ["O", "4e", 0.2458, 0.0565, 0.2472], ["O", "4e", 0.2505, 0.522, 0.256], ["O", "4e", 0.4768, 0.2473, 0.9796]], "relaxed_in": "r²SCAN", "starting_structure": "a measured one from the Crystallography Open Database", "before_relaxation": {"space_group": "P2_1/c", "cell": {"a": 7.409, "b": 7.666, "c": 7.042, "beta": 116.04}, "sites": [["H", "4e", 0.048, 0.211, 0.042], ["H", "4e", 0.208, 0.546, 0.708], ["H", "4e", 0.328, 0.605, 0.334], ["H", "4e", 0.392, 0.176, 0.901], ["B", "4e", 0.08, 0.5763, 0.0839], ["B", "4e", 0.4235, 0.0816, 0.4243], ["O", "4e", 0.0537, 0.7468, 0.5591], ["O", "4e", 0.2462, 0.0551, 0.2479], ["O", "4e", 0.2498, 0.5226, 0.2543], ["O", "4e", 0.4758, 0.2485, 0.9797]]}}, "values": {"volume_Å3_per_atom": 8.96, "density_g_per_cm3": 1.66, "formation_energy_eV_per_atom": -1.422, "cohesive_energy_eV_per_atom": 4.73, "band_gap_eV": 5.2, "least_direct_gap_eV": 5.2, "magnetic_order": "none"}, "measured": ["Measured at an unlisted temperature: a = 7.409 Å, b = 7.666 Å, c = 7.042 Å and β = 116.04° (Baber et al., New Journal of Chemistry, 2003; COD 7050579). The relaxed volume is 0.3% smaller. In the measured cell, the relaxed fractional coordinates put every atom but H within 0.02 Å of its measured place, and every H within 0.16 Å. A measured place of H is often rough, above all where it was found with X-rays, which hardly see H and put it too near the atom that it is bonded to."], "notes_on_the_results": {"notes": ["Relaxed H₄B₂O₄ (its formula unit is taken as H₂BO₂): space group P2_1/c, 40 atoms in the primitive cell, 8.96 Å³ per atom, 1.66 g/cm³", "Neighbours: H1 and H2 have 1 O at 0.98 Å, and face 1 O at 1.78 to 1.79 Å (O–H···O 161 to 162°). H3 and H4 have 1 O at 0.99 Å, and face 1 O at 1.71 to 1.72 Å (O–H···O 166 to 167°). B1 and B2 have 2 O at 1.37 Å (116° apart) and 1 B at 1.72 Å. O1, O2, O3 and O4 have 1 H at 0.98 to 0.99 Å and 1 B at 1.37 Å.", "The strongest bonds, judged by their lengths, form separate H₄B₂O₄ groups, and the shortest contact between those is H–O at 1.71 Å. Between atoms other than H it is O–O at 2.68 Å.", "DFT ends in this structure both from the starting structure and from a learned potential's guess.", "Formation energy: −1.422 eV per atom, from H₂ molecules, α-rhombohedral B (space group R-3m) and O₂ molecules.", "Cohesive energy: 4.73 eV per atom, from free atoms. The elements' own are H 2.34, B 6.19, O 2.84.", "Magnetism: no moments survive from a start with parallel spins.", "Band gap (r²SCAN): 5.20 eV, direct, at Γ. The valence bands are as high at a point near k = (0.04, 0.11, −0.17), to within 0.01 eV. Here k is in the reciprocal axes of the conventional cell."]}, "run_times": {"this_calculation": ["The learned potential PET-MAD, first guess at the structure, which DFT may not use (40 atoms): 18 s on 4 vCPUs (AMD EPYC).", "r²SCAN single point, 2 runs (40 atoms, 36 k-points, spin-polarised): 6 s each on 16 vCPUs (AMD EPYC).", "r²SCAN relaxation, 4 runs (40 atoms): from 5 s (16 k-points, 7 steps) to 10 s (36 k-points, 11 steps) on 16 vCPUs (AMD EPYC), summing to 27 s.", "r²SCAN single point with band energies, 2 runs (40 atoms, 36 k-points): 4 s (bands at 20 k-points) and 8 s (bands at 75 k-points) on 16 vCPUs (AMD EPYC).", "Together these used 15 vCPU-minutes."]}}